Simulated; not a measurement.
{"reaction": "In(NEt2)3 → In(NHEt)(NEt2)2 + C2H4", "what": "Loss of an alkene from NEt2 in tris(diethylamido)indium, in the gas", "ligands": {"NEt2": "diethylamido", "NHEt": "ethylamido"}, "about": "Each species is calculated as one uncharged molecule in vacuum, in its lowest form found, whatever its form in a real solid, liquid or vapour. Molecules are chosen to fill series, and some have never been made.", "series": ["Loss of an alkene from NEt2 in M(NEt2)3, in the gas", "Loss of an alkene from X in InX3, in the gas", "Loss of an alkene from NEt2 in In(NEt2)Z2, in the gas"], "method": {"program": "The DFT code, in Gaussian basis sets, with all electrons and scalar relativity (X2C).", "structures": "Shapes, conformers and spins were searched with the learned potential OrbMol-v2. The lowest few of each spin were then relaxed in PBE0-D3(BJ), which also gave the harmonic vibrations. That used x2c-TZVPPall on C and H, and the energies' basis on other atoms.", "energies": "Single points on those structures, each with a search for lower electronic states, in x2c-TZVPPall (quadruple zeta from K on) with added diffuse functions, and with no counterpoise correction. Open shells are unrestricted, and so is a singlet where that lowers it. Each species has the spin that is lowest in ωB97M-V, which is the main method. ωB97M(2) is a double hybrid.", "CCSD(T)": "On restricted Hartree–Fock orbitals, in x2c-TZVPPall, plus MP2's change on going to x2c-QZVPPall with added diffuse functions. Hf to Hg instead have cc-pwCVTZ-PP and cc-pwCVQZ-PP, with core potentials. The valence is correlated, with any shells just under it, and the rest is frozen. It isn't extrapolated to a complete basis.", "thermal_terms": "An ideal gas at 1 bar, of rigid rotors with PBE0-D3(BJ)'s unscaled harmonic vibrations. The entropy of modes under about 100 cm⁻¹ is damped by Grimme's formula. Only one conformer counts, so entropies and free energies of floppy molecules are rough. All the methods share these terms, and the spin–orbit shift.", "charges_and_bond_orders": "Intrinsic charges and spin populations come from the DFT code's own form of intrinsic atomic orbitals, and bond orders are Wiberg–Mayer indices in similar orbitals.", "spin_orbit_coupling": "Its shift is that of self-consistent two-component PBE0, in a triple-zeta basis with spin–orbit core potentials on heavy atoms. A light degenerate radical has its first-order lowering instead, and a free F, Cl or Br atom has its hydride's shift plus that lowering (an atom's from the DFT code's built-in PBE atom)."}, "check_against_measurements": "This kind of step is unchecked, as the check had no such case. On 16 measured enthalpies of reductive elimination (of H2, CH4, SiH4 or a halogen, mostly from groups 13 and 14), ωB97M-V is off by a mean of 11 kJ/mol (3.7%), and passes the marks that were set beforehand.", "check_of_the_search": "Of 139 random reactions that were searched again, with 2.5 times the effort and other random starts, 0 of 263 species and 2 of 32 saddles came out over 4 kJ/mol lower. The largest fall in a barrier was 41 kJ/mol (13%). The reaction enthalpies moved by a mean of 0.1 kJ/mol (0.04%). That leaves out 1 whose repeat hadn't ended.", "products_less_reactants": {"enthalpy_at_298_K_kJ_per_mol": {"ωB97M-V": 77.4, "PBE0-D3(BJ)": 90.0, "r²SCAN-D4": 81.7, "ωB97M(2)": 78.1, "CCSD(T)": 72.3}, "agreement": "The 5 values agree on its sign. They span 18 kJ/mol, or 23% of ωB97M-V's.", "its_parts_kJ_per_mol": {"ωB97M-V electronic energy": 86.4, "spin–orbit shift": 0.0, "PBE0-D3(BJ) zero-point energy": -12.0, "heating to 298 K": 3.0}, "PBE0-D3(BJ)_entropy_at_298_K_J_per_mol_K": 169, "ωB97M-V_Gibbs_energy_at_1_bar_kJ_per_mol": {"298 K": 27, "500 K": -8, "700 K": -44}, "D3(BJ)_dispersion's_part_of_PBE0's_value_kJ_per_mol": 19.1}, "barrier": {"path": "One step, in the reactant's spin, in which a hydrogen moves from the alkyl group's second carbon to the ligand's donor atom, whose bond to that group breaks. No other mechanism was searched, and one may be faster.", "search": "It's the lowest found in 48 tries with the learned potential OrbMol-v2, refined in PBE0-D3(BJ). Only the potential's own saddle, which lies close by, was followed downhill to both sides.", "check_against_measurements": "This kind of step is unchecked, as the check had no such case. A check on 9 measured activation energies (of β-hydride elimination from alkyls of B, Al and Ga, and of the decay of SiH4, Si2H6 and GeH4) missed its marks, as only 5 gave a saddle in PBE0. With ωB97M-V added for such saddles, 9 of the same cases give one, and ωB97M-V is off by a mean of 10 kJ/mol (6.3%), and most on Si2H6, whose saddle lies under its products. Its changes between like molecules are 83% off, and too few are clear for a verdict.", "from_the_separate_reactants_to_the_saddle_without_tunnelling": {"enthalpy_at_298_K_kJ_per_mol": {"ωB97M-V": 256.4, "PBE0-D3(BJ)": 243.6, "r²SCAN-D4": 233.6, "ωB97M(2)": 255.7, "CCSD(T)": 252.3}, "agreement": "The 5 values agree on its sign. They span 23 kJ/mol, or 9% of ωB97M-V's.", "its_parts_kJ_per_mol": {"ωB97M-V electronic energy": 273.0, "spin–orbit shift": 0.0, "PBE0-D3(BJ) zero-point energy": -16.8, "heating to 298 K": 0.2}, "PBE0-D3(BJ)_entropy_at_298_K_J_per_mol_K": 5, "ωB97M-V_Gibbs_energy_at_1_bar_kJ_per_mol": {"298 K": 255, "500 K": 254, "700 K": 254}, "D3(BJ)_dispersion's_part_of_PBE0's_value_kJ_per_mol": -0.2}, "saddle_in_PBE0-D3(BJ)": {"imaginary_wavenumber_cm⁻¹": 1207, "breaking": [{"bond": "C–H", "length_Å": 1.656, "order": 0.32}, {"bond": "N–C", "length_Å": 1.54, "order": 0.89}], "forming": [{"bond": "N–H", "length_Å": 1.17, "order": 0.54}], "moving_hydrogen's_intrinsic_charge_e": 0.26, "centre's_intrinsic_charge_e": 0.99, "atoms_Å": "In 0.000 0.000 0.000; C -1.611 -3.180 1.138; C -0.437 -2.408 1.726; N 0.459 -1.819 0.756; C 1.274 -2.769 0.029; C 2.498 -2.121 -0.586; H -2.241 -2.518 0.535; H -2.232 -3.611 1.927; H -1.273 -3.995 0.496; H 0.143 -3.079 2.376; H -0.821 -1.615 2.376; H 0.713 -3.301 -0.754; H 1.599 -3.543 0.739; H 3.092 -2.857 -1.131; H 3.125 -1.678 0.190; H 2.225 -1.329 -1.289; C -0.456 -0.812 -3.054; C -0.018 0.632 -2.934; N 0.711 0.885 -1.713; C 1.117 2.266 -1.580; C 2.018 2.472 -0.381; H -0.951 -0.995 -4.009; H -1.176 -1.085 -2.271; H 0.397 -1.489 -2.975; H 0.633 0.877 -3.786; H -0.901 1.288 -3.038; H 0.258 2.958 -1.517; H 1.662 2.551 -2.491; H 1.490 2.296 0.564; H 2.376 3.501 -0.329; H 2.882 1.806 -0.432; C -0.407 2.677 3.091; C -0.642 1.223 2.845; N -1.060 1.269 1.364; C -2.521 1.293 1.210; C -2.937 1.575 -0.217; H -0.741 2.386 1.495; H 0.618 2.942 3.344; H -1.116 3.162 3.759; H -1.446 0.749 3.415; H 0.246 0.587 2.925; H -2.951 0.351 1.562; H -2.895 2.088 1.868; H -4.020 1.690 -0.287; H -2.474 2.493 -0.583; H -2.653 0.762 -0.897"}}, "rates": {"method": "Transition-state theory for this one path, with no tunnelling or recrossing. It's capped where the step or its reverse would outrun the collisions of hard spheres 5 Å across. It's the forward rate alone, in the high-pressure limit, so a small molecule at a reactor's pressure can be far slower, and a surface far faster. The rates aren't checked against measurements, and an error of 10 kJ/mol changes one 8-fold at 300 °C. The methods share their entropies, whose error can be tenfold too, and isn't in the spread.", "200 °C": {"log10_of_the_rate_per_s": {"ωB97M-V": -15.1, "PBE0-D3(BJ)": -13.7, "r²SCAN-D4": -12.6, "ωB97M(2)": -15.0, "CCSD(T)": -14.6}, "spread_across_methods_in_powers_of_ten": 2.5, "in_ωB97M-V": {"set_by": "the saddle", "ΔH_kJ_per_mol": 257, "log10_of_the_prefactor_of_exp(−ΔH/RT)_per_s": 13.3}}, "300 °C": {"log10_of_the_rate_per_s": {"ωB97M-V": -10.1, "PBE0-D3(BJ)": -8.9, "r²SCAN-D4": -8.0, "ωB97M(2)": -10.0, "CCSD(T)": -9.7}, "spread_across_methods_in_powers_of_ten": 2.1, "in_ωB97M-V": {"set_by": "the saddle", "ΔH_kJ_per_mol": 257, "log10_of_the_prefactor_of_exp(−ΔH/RT)_per_s": 13.3}}, "400 °C": {"log10_of_the_rate_per_s": {"ωB97M-V": -6.5, "PBE0-D3(BJ)": -5.6, "r²SCAN-D4": -4.8, "ωB97M(2)": -6.5, "CCSD(T)": -6.2}, "spread_across_methods_in_powers_of_ten": 1.8, "in_ωB97M-V": {"set_by": "the saddle", "ΔH_kJ_per_mol": 257, "log10_of_the_prefactor_of_exp(−ΔH/RT)_per_s": 13.4}}}, "species": [{"species": "In(NEt2)3", "name": "tris(diethylamido)indium", "formula": "C12H30InN3", "spin": "singlet", "starts_relaxed": {"by the learned potential": 48, "by DFT, until clearly higher": 2}, "in_PBE0-D3(BJ)": {"bonds_to_the_centre": [{"ligand": "NEt2", "count": 2, "distances_Å": {"In–N": 2.035}, "bond_order": 0.89, "relaxed_force_constant_N_per_m": 243, "ligand's_intrinsic_charge_e": -0.32}, {"ligand": "NEt2", "count": 1, "distances_Å": {"In–N": 2.055}, "bond_order": 0.81, "relaxed_force_constant_N_per_m": 213, "ligand's_intrinsic_charge_e": -0.33}], "angles_degrees": {"N–In–N": [111, 124, 125]}, "centre's_charge_e": {"intrinsic": 0.97, "Bader": 1.59}, "dipole_moment_D": 0.62, "highest_filled_level_eV": -5.47, "orbital_gap_eV": 5.03, "zero_point_energy_kJ_per_mol": 1087.4, "entropy_at_298_K_J_per_mol_K": 673, "strongest_harmonic_infrared_bands_[cm⁻¹,km/mol]": [[1204, 168], [2914, 206], [2967, 282], [2979, 161], [3105, 215]], "atoms_Å": "In 0.000 0.000 0.000; C -1.259 -3.523 0.559; C -0.354 -2.634 1.404; N 0.591 -1.831 0.662; C 1.633 -2.590 0.013; C 2.810 -1.724 -0.386; H -1.871 -2.919 -0.116; H -1.932 -4.107 1.192; H -0.681 -4.223 -0.047; H 0.199 -3.266 2.115; H -0.983 -1.972 2.007; H 1.278 -3.142 -0.873; H 1.980 -3.361 0.719; H 3.590 -2.321 -0.863; H 3.238 -1.235 0.492; H 2.510 -0.947 -1.096; C -0.184 -1.195 -2.982; C 0.053 0.298 -3.031; N 0.560 0.835 -1.792; C 0.777 2.259 -1.868; C 1.475 2.807 -0.642; H -0.516 -1.567 -3.952; H -0.962 -1.458 -2.256; H 0.726 -1.730 -2.706; H 0.777 0.514 -3.832; H -0.883 0.800 -3.338; H -0.161 2.820 -2.034; H 1.399 2.465 -2.752; H 0.865 2.677 0.258; H 1.668 3.875 -0.746; H 2.431 2.301 -0.485; C 0.230 1.895 3.321; C -0.753 0.846 2.813; N -1.110 0.962 1.419; C -1.900 2.125 1.097; C -2.635 1.970 -0.220; H -0.162 2.906 3.194; H 1.177 1.830 2.779; H 0.438 1.750 4.384; H -1.668 0.895 3.423; H -0.322 -0.145 2.985; H -2.638 2.273 1.899; H -1.310 3.057 1.063; H -3.234 2.854 -0.443; H -1.935 1.836 -1.051; H -3.297 1.102 -0.188"}}, {"species": "In(NHEt)(NEt2)2", "name": "bis(diethylamido)(ethylamido)indium", "formula": "C10H26InN3", "spin": "singlet", "starts_relaxed": {"by the learned potential": 48, "by DFT, until clearly higher": 2}, "in_PBE0-D3(BJ)": {"bonds_to_the_centre": [{"ligand": "NHEt", "count": 1, "distances_Å": {"In–N": 2.033}, "bond_order": 0.89, "relaxed_force_constant_N_per_m": 235, "ligand's_intrinsic_charge_e": -0.34}, {"ligand": "NEt2", "count": 1, "distances_Å": {"In–N": 2.022}, "bond_order": 0.91, "relaxed_force_constant_N_per_m": 280, "ligand's_intrinsic_charge_e": -0.31}, {"ligand": "NEt2", "count": 1, "distances_Å": {"In–N": 2.051}, "bond_order": 0.83, "relaxed_force_constant_N_per_m": 231, "ligand's_intrinsic_charge_e": -0.34}], "angles_degrees": {"N–In–N": [113, 120, 126]}, "centre's_charge_e": {"intrinsic": 0.99, "Bader": 1.58}, "dipole_moment_D": 1.04, "highest_filled_level_eV": -5.59, "orbital_gap_eV": 5.01, "zero_point_energy_kJ_per_mol": 941.2, "entropy_at_298_K_J_per_mol_K": 623, "strongest_harmonic_infrared_bands_[cm⁻¹,km/mol]": [[1142, 100], [2950, 102], [2973, 129], [3101, 171], [3125, 121]], "atoms_Å": "In 0.000 0.000 0.000; C -2.241 0.745 -2.750; C -0.770 1.135 -2.725; N -0.231 1.441 -1.416; H -2.861 1.539 -2.327; H -2.406 -0.161 -2.159; H -2.588 0.550 -3.769; H -0.184 0.322 -3.166; H -0.617 1.999 -3.384; H -0.584 2.320 -1.068; C -0.509 -1.396 3.682; C 0.602 -0.781 2.840; N 0.189 0.311 1.989; C -0.136 1.521 2.699; C -0.447 2.682 1.782; H -0.943 -0.669 4.370; H -0.128 -2.228 4.278; H -1.313 -1.773 3.044; H 1.401 -0.432 3.513; H 1.053 -1.561 2.219; H 0.713 1.796 3.346; H -0.991 1.376 3.375; H -0.644 3.588 2.357; H -1.338 2.478 1.179; H 0.390 2.886 1.108; C 2.073 -1.301 -2.241; C 0.903 -2.196 -1.884; N 0.413 -1.932 -0.550; C -0.388 -2.998 0.005; C -1.764 -3.190 -0.624; H 1.793 -0.242 -2.220; H 2.893 -1.447 -1.535; H 2.438 -1.515 -3.248; H 0.129 -2.105 -2.665; H 1.237 -3.243 -1.921; H 0.173 -3.941 -0.085; H -0.514 -2.826 1.078; H -2.293 -4.030 -0.167; H -2.378 -2.294 -0.490; H -1.689 -3.385 -1.695"}}, {"species": "C2H4", "name": "ethylene", "formula": "C2H4", "smiles": "C=C", "spin": "singlet"}], "run_times": ["search over shapes, conformers and spins, with the learned potential OrbMol-v2, 3 runs (6 to 46 atoms): 14 to 957 s each on 4 vCPUs (AMD EPYC).", "PBE0-D3(BJ) relaxations and vibrations, in the DFT code, 2 runs (40 to 46 atoms): 702 to 839 s each on 16 vCPUs (AMD EPYC, Intel Xeon).", "single points in four functionals, with PBE0's charges and bond orders, in the DFT code, 3 runs (40 to 46 atoms): 332 to 471 s each on 16 vCPUs (AMD EPYC).", "PBE0-D3(BJ) relaxations and vibrations, in the DFT code (6 atoms): 10 s on 4 vCPUs (AMD EPYC).", "single points in four functionals, with PBE0's charges and bond orders, in the DFT code (6 atoms): 17 s on 4 vCPUs (AMD EPYC).", "PBE0 single points without and with spin–orbit coupling, in the DFT code, 3 runs (40 to 46 atoms): 36 to 46 s each on 16 vCPUs (AMD EPYC).", "CCSD(T) in a triple-zeta basis, and MP2 in a quadruple-zeta one, in the DFT code, 3 runs (40 to 46 atoms): 106 to 217 s each on one H200.", "PBE0 single points without and with spin–orbit coupling, in the DFT code (6 atoms): 3 s on 4 vCPUs (AMD EPYC).", "CCSD(T) in a triple-zeta basis, and MP2 in a quadruple-zeta one, in the DFT code (6 atoms): 5 s on 4 vCPUs (AMD EPYC).", "search for the saddle point, with the learned potential OrbMol-v2 (46 atoms): 3,595 s on 4 vCPUs (AMD EPYC).", "PBE0-D3(BJ) saddle search and vibrations, in the DFT code (46 atoms): 684 s on 16 vCPUs (AMD EPYC)."]}